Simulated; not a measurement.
{"series": "The residual resistivity of amorphous Ti–N–O with about 25 at.% O", "what_changes": "the share of N, in place of Ti", "about": "These values are gathered from the members' own records, and the series may have further members that aren't given here. A pair of members is compared in the methods that have both. The methods disagree on it if two put it in opposite orders, each by more than any stated margin, and it's otherwise too close to tell if one is within that margin. Signs are counted likewise. A percentage is null where the mean size is within the margin. Agreement between methods doesn't show that they're right.", "quantities": [{"quantity": "the residual resistivity, in µΩ·cm", "methods_and_checks": ["The Kubo–Greenwood formula on plane-wave DFT in VASP, with our own extrapolation from an added scattering rate η to none, in three glasses of about 140 atoms that a learned potential quenched, with their atoms at rest after relaxations by a learned potential and then PBEsol. The cells' scatter leaves a value unsure by several per cent or more, in all the methods alike, so close members' order is unsure. We haven't tested the size of the glass's cell, or the speed of its quench. This method missed its lab check on glasses. r²SCAN (or PBEsol, for one with moments) was off by a factor of 1.5 on average, where our limit for passing is 1.35, against the measured resistivities of 14 amorphous alloys of transition metals with Si, Al or N. It was too low for 12 of them, and sevenfold too low for the richest in Si. It also put two of Ti with Si in the wrong order, among three pairs that differ only in composition. All were of two elements, only one had N, and none had Cu, Ru, Rh, Ir, B, C, O or two transition metals."], "members": [{"member": "15.0 at.% N", "r²SCAN": 259.0, "PBEsol": 240.0, "LDA": 236.0}, {"member": "30.0 at.% N", "note": "Above about 300 µΩ·cm, localisation and the functionals' too small gaps matter, so the true value may be far higher.", "r²SCAN": 349.0, "PBEsol": 325.0, "LDA": 320.0}], "agreement": {"margin": 10.0, "all methods": {"on_each_member's_sign": {"agree": 2, "disagree": 0}, "on_each_pair's_order": {"agree": 1, "disagree": 0}}, "PBEsol against r²SCAN": {"on_each_member's_sign": {"agree": 2, "disagree": 0}, "on_each_pair's_order": {"agree": 1, "disagree": 0}, "mean_difference": -21.5, "mean_absolute_difference_as_percent_of_the_mean_size": 7.1, "mean_absolute_difference_in_changes_between_members_as_percent_of_their_mean_size": 5.6}, "LDA against r²SCAN": {"on_each_member's_sign": {"agree": 2, "disagree": 0}, "on_each_pair's_order": {"agree": 1, "disagree": 0}, "mean_difference": -26.0, "mean_absolute_difference_as_percent_of_the_mean_size": 8.6, "mean_absolute_difference_in_changes_between_members_as_percent_of_their_mean_size": 6.7}}}]}